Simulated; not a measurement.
{"formula": "Ba2PtAg", "space_group": "P2_1/m", "property": "electric field gradients and quadrupole couplings", "method": {"name": "r²SCAN", "program": "dft", "known_error": "These runs use's own PAW data, which differ from the ground state's."}, "notes": ["The gradients are for atoms at rest. Vzz is the tensor's principal value of largest size. A coupling is the size of eQVzz/h, for the isotope's tabulated quadrupole moment Q (Stone, IAEA, INDC(NDS)-0833, 2021). A site's number counts its element's sites in the structure's order.", "Spin–orbit coupling is left out, which can move the gradients at and beside Pt. In our tests it moved some heavy elements' by next to nothing, and Bi's in Bi₂Se₃ by over half.", "We haven't compared a gradient at Pt with measurement, so the known error doesn't cover it."], "caution": "Some of these results are doubtful; see the notes after them.", "values": {"sites": {"Ba1": {"Vzz_1e21_V_per_m2": -1.92, "asymmetry": 0.02, "isotope": "137Ba", "quadrupole_coupling_size_MHz": 10.9, "highest_NQR_line_MHz": 5.47}, "Ba2": {"Vzz_1e21_V_per_m2": -4.06, "asymmetry": 0.8, "isotope": "137Ba", "quadrupole_coupling_size_MHz": 23.2, "highest_NQR_line_MHz": 12.7}, "Pt": {"Vzz_1e21_V_per_m2": 12.0, "asymmetry": 0.1, "Vzz_axis": "along c"}, "Ag": {"Vzz_1e21_V_per_m2": 8.33, "asymmetry": 0.51}}}, "structure": {"cell": {"a": 6.516, "b": 4.718, "c": 9.035, "beta": 110.92}, "sites": [["Ba", "2e", 0.2167, 0.25, 0.4398], ["Ba", "2e", 0.2329, 0.25, 0.9216], ["Pt", "2e", 0.6404, 0.25, 0.2853], ["Ag", "2e", 0.6444, 0.25, 0.7833]], "relaxed_in": "r²SCAN", "starting_structure": "a calculated one from the Alexandria database"}, "ground_state": {"method": "r²SCAN", "program": "dft", "energy_above_hull_meV_per_atom": 23, "magnetic_order": "none"}, "notes_on_the_results": {"notes": ["By Löwdin's projections in the DFT code, Pt's d orbitals hold 9.24 electrons, and dxy + dx²−y² − (dxz + dyz)/2 − dz² is 0.00, with z along the axis of Vzz. These counts move charge from anions to cations, so they compare only between sites with like neighbours, and to about 0.03 electron. A positive imbalance makes Vzz more positive, but uneven p orbitals, which aren't counted, often outweigh it.", "The gradient at Pt is what is left of large parts that cancel.", "At Ba1, Ba2 and Ag, a coarser mesh of k-points may change the gradient by up to a quarter, or by 0.04 × 10²¹ V/m² where it is small."]}, "run_times": {"this_property": ["r²SCAN single point with electric field gradients (8 atoms, 1,540 k-points): 44 s on 16 vCPUs (Intel Xeon).", "r²SCAN single point with electric field gradients on a coarser k-mesh as a check (8 atoms, 756 k-points): 3.0 min on 4 vCPUs (Intel Xeon).", "r²SCAN single point (8 atoms, 336 k-points): 15 s on 16 vCPUs (AMD EPYC).", "Together these used 28 vCPU-minutes."]}}